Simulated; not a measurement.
{"formula": "SrCaMg2Sn2", "space_group": "P-3m1", "property": "electric field gradients and quadrupole couplings", "method": {"name": "r²SCAN", "program": "dft", "known_error": "In our tests on 74 crystals, 83 quadrupole couplings of various elements lay typically 10% from the measured ones, and within 25% four times in five, though small ones can be far off."}, "notes": ["The gradients are for atoms at rest. Vzz is the tensor's principal value of largest size. A coupling is the size of eQVzz/h, for the isotope's tabulated quadrupole moment Q (Stone, IAEA, INDC(NDS)-0833, 2021).", "Spin–orbit coupling is left out, which can move the gradients at and beside Sn. In our tests it moved some heavy elements' by next to nothing, and Bi's in Bi₂Se₃ by over half."], "caution": "Some of these results are doubtful; see the notes after them.", "structure": {"cell": {"a": 4.942, "c": 8.063}, "sites": [["Sr", "1a", 0, 0, 0], ["Ca", "1b", 0, 0, 0.5], ["Mg", "2d", "1/3", "2/3", 0.3095], ["Sn", "2d", "1/3", "2/3", 0.7322]], "relaxed_in": "r²SCAN", "starting_structure": "a calculated one from the Alexandria database"}, "values": {"sites": {"Sr": {"Vzz_1e21_V_per_m2": -0.84, "asymmetry": 0.0, "isotope": "87Sr", "quadrupole_coupling_size_MHz": 6.21, "highest_NQR_line_MHz": 1.03}, "Ca": {"Vzz_1e21_V_per_m2": 0.0}, "Mg": {"Vzz_1e21_V_per_m2": 1.88, "asymmetry": 0.0, "Vzz_axis": "along c", "isotope": "25Mg", "quadrupole_coupling_size_MHz": 9.05, "highest_NQR_line_MHz": 2.72}, "Sn": {"Vzz_1e21_V_per_m2": 2.27, "asymmetry": 0.0}}}, "ground_state": {"method": "r²SCAN", "program": "dft", "energy_above_hull_meV_per_atom": 51, "magnetic_order": "none"}, "notes_on_the_results": {"notes": ["At Ca, Vzz is under 0.005 in size, and is counted as zero.", "At Sr and Sn, a coarser mesh of k-points may change the gradient by up to a quarter, or by 0.04 × 10²¹ V/m² where it is small."]}, "run_times": {"this_property": ["r²SCAN single point with electric field gradients (6 atoms, 2,890 k-points): 7 s on 16 vCPUs (AMD EPYC).", "r²SCAN single point with electric field gradients (6 atoms, 1,352 k-points): 11 s on 4 vCPUs (AMD EPYC).", "Together these used 2.6 vCPU-minutes."]}}